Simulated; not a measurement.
{"formula": "PtSn5Se4", "space_group": "I4/mmm", "property": "plasma frequency and Fermi velocity", "method": {"name": "r²SCAN+rVV10", "program": "The DFT code and BoltzTraP2 26.3.1", "known_error": "In our tests on 28 metals, its plasma frequencies missed the measured ones by 13% in the median and were mostly too high, most of all in the magnets Fe and FeSn, at 1.7 and 2.6 times the measured."}, "notes": ["BoltzTraP2 interpolated the bands from 572 irreducible k-points. The sums over the Fermi surface are at 300 K, without spin–orbit coupling. The plasma frequency is Drude's, unscreened. All electrons are taken to have one mean free path λ, which isn't calculated. Correlations that make electrons heavier are left out."], "values": {"plasma_frequency_eV": 3.82, "rms_fermi_velocity_1e5_m_per_s": 7.59, "resistivity_times_mean_free_path_1e-16_ohm_m2": 28.3, "lowest_plasma_frequency_eV": 2.26, "highest_plasma_frequency_eV": 4.4, "resistivity_times_mean_free_path_along_best_axis_1e-16_ohm_m2": 22.7, "resistivity_times_mean_free_path_along_worst_axis_1e-16_ohm_m2": 55.8}, "structure": {"cell": {"a": 4.101, "c": 29.501}, "sites": [["Pt", "2a", 0, 0, 0], ["Sn", "2b", 0, 0, 0.5], ["Sn", "4e", 0, 0, 0.0904], ["Sn", "4e", 0, 0, 0.2995], ["Se", "4e", 0, 0, 0.1981], ["Se", "4e", 0, 0, 0.3975]], "relaxed_in": "r²SCAN+rVV10", "starting_structure": "a calculated one from the Alexandria database"}, "ground_state": {"method": "r²SCAN+rVV10", "program": "dft", "energy_above_hull_meV_per_atom": 107, "magnetic_order": "none"}, "notes_on_the_results": {"notes": ["The plasma frequency is 4.40 eV in the ab plane and 2.26 along c, with a root mean square of 3.82. On their own k-mesh, these sums have 0.24 states per eV and atom at the Fermi level.", "The resistivity times λ is 22.7 × 10⁻¹⁶ Ω m² in the ab plane and 55.8 along c, with a harmonic mean of 28.3."]}, "run_times": {"this_property": ["r²SCAN+rVV10 single point with band energies, 7 runs (10 atoms, 200 k-points): from 14 s (bands at 40 k-points) to 28 s (bands at 320 k-points) on 16 vCPUs, summing to 2.3 min.", "BoltzTraP2, band interpolation and Boltzmann transport, 4 runs (10 atoms, 5 bands): from 8 s (40 irreducible k-points) to 9 s (572 irreducible k-points) on 4 vCPUs (Intel Xeon), summing to 35 s.", "Together these used 40 vCPU-minutes."]}}